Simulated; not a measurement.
{"property": "binding of a point defect to a dislocation", "host": "Si", "host_structure": "diamond-cubic", "dislocation": "Frank partial of interstitial type", "burgers_vector": "1/3⟨111⟩, 3.14 Å long", "line": "⟨110⟩", "fault_plane": "{111}", "form": "5/7 ring, with every atom fourfold (rings as seen along the line)", "defect": "interstitial La", "series": ["Interstitials at the Frank partial of interstitial type in Si, by defect", "Interstitial La at the dislocations of Si, by dislocation", "Interstitial La at the Frank partial of interstitial type in diamond-cubic elements, by host"], "definition": "The defect's energy in the perfect crystal less that at its best place found at the core, each over the same cell without it, so that a positive value means attraction. The defect is defined by the atoms added and removed, and may take any shape. The main value has the Fermi level at the middle of each method's own gap, and on each side the charge that HSE06 makes stable there, among those found. The cores' own bands keep their filling.", "cell": "A periodic cell of 624 atoms, 15.4 Å long along the line, has two straight dislocations of opposite sign, joined by a ribbon of extrinsic stacking fault. Each lies 19 Å from the nearest other, and the cell was strained to cancel its mean stress, except along the line. One dislocation takes the defect.", "method": "Plane-wave PAW DFT in our DFT code, at 0 K, with no vibrations or spin–orbit coupling. Every run has a cutoff of 330 eV (the middle of its fade, and below the program's default for many elements) and Gaussian smearing of 0.01 eV. r²SCAN relaxed the structures, at its own lattice. The values in HSE06 and a dielectric-dependent r²SCAN hybrid (8.5% exact exchange, which is 1/ε∞ in r²SCAN) are single points on those. Each supercell's energy follows our DFT code's search for lower electronic states, magnetic ones included. The reference is a perfect supercell of 576 atoms with the same length along the line. Forces are under 0.02 eV/Å, at the k-point (¼, ¼, ¼). Charged cells have Kumagai and Oba's correction, with r²SCAN's static permittivity (a mean of 11.7), and the two cells are aligned by the potential at the atoms farthest from the cores. A charge counts only where our own test finds its carriers bound to the defect, and not spread through the cell or along a core. A carrier that only a hybrid's own relaxation would trap is missed.", "search": "At the core the learned potential PET-MAD made 96 relaxations, from unlike hollows and other places and from random leaps. At each charge of the main search another learned potential relaxed 76 starts. In 144 more in all, the interstitial had changed places with a near atom. DFT relaxed 13 structures: the lowest of those, and at other charges its own lowest. The perfect crystal was searched likewise, with 16 in DFT.", "known_errors": "This kind of calculation missed its small check against measurements. In Si, r²SCAN binds neutral O 44% and neutral B 90% more strongly than measured, and neutral Au 53% more weakly, though measurements average over sites. A weaker check of sites, mostly against images of nitride alloys, passed with 9 of 10: in eight cases in GaN, AlN and diamond (four from one experiment) r²SCAN puts the solute on the observed side of the core, as its size alone would, and in GaN it picks the dislocation that gathers more Al, but not the one that gathers more Mg. Binding energies in other hosts, and the charge levels, are unchecked. In 15 repeats, a cell with 1.8 times the atoms changed r²SCAN's binding by 0.025 eV (3%) on average, and by up to 0.08 eV (20%) for a charged dopant in GaAs. In 5, a longer line changed it by 0.016 eV (1%) on average. In 29 random cases, two searches from different seeds, one twice as wide and neither with exchanges of atoms, gave main values within 0.05 eV in 25. For a vacancy and an interstitial in SiC they differed by 0.6 and 0.7 eV (19 and 66%). In 6 cases the energy at some charge differed by over 0.1 eV, so the other charges and the levels are less sure. On 67 bindings in 14 semiconductors, r²SCAN in VASP differed by 0.024 eV (2%) on average, and at most by 0.18 eV (43%), for Cu in InP. That leaves out five in which VASP ended in another spin state, and those in which it gave no value. In 58 tests of r²SCAN, PBEsol and RPBE on small cells, these settings gave forces within 0.5% of those at 600 eV with the default cores.", "charge": {"at_the_core": 1, "in_the_perfect_crystal": 1}, "binding_energy_eV": {"r²SCAN": 3.73, "HSE06": 3.64, "dielectric-dependent r²SCAN hybrid": 3.8}, "agreement": "All find attraction. They span 0.16 eV, or 4% of their mean size.", "by_charge": {"+3": {"r²SCAN at the core": "not calculated", "r²SCAN in the perfect crystal": "10 Si at 2.67–2.92 Å, 0.0 μB, and metastable, as freeing carriers to a band gains 0.32 eV"}, "+2": {"r²SCAN at the core": "leaves holes in a band", "r²SCAN in the perfect crystal": "10 Si at 2.84–3.50 Å, 1.0 μB, and metastable, as freeing carriers to a band gains 0.17 eV"}, "+1": {"r²SCAN at the core": "10 Si at 2.81–3.43 Å, 0.0 μB", "r²SCAN in the perfect crystal": "10 Si at 2.91–3.52 Å, 0.0 μB", "binding_eV": {"r²SCAN": 3.73, "HSE06": 3.64}}, "0": {"r²SCAN at the core": "10 Si at 2.81–3.44 Å, 1.0 μB", "r²SCAN in the perfect crystal": "8 Si at 2.84–3.13 Å, 1.0 μB", "binding_eV": {"r²SCAN": 3.76, "HSE06": 3.59}}, "−1": {"r²SCAN at the core": "11 Si at 2.82–3.52 Å, 0.0 μB, but not stable while the clean core is neutral, so the core itself may hold these carriers", "r²SCAN in the perfect crystal": "8 Si at 2.80–3.13 Å, 0.0 μB"}, "−3": {"r²SCAN at the core": "leaves electrons in a band", "r²SCAN in the perfect crystal": "not calculated"}}, "charge_levels": {"about": "Transitions between the charges that count, in eV above the perfect crystal's valence edge, so with no shallow, hydrogen-like ones. HSE06 has only the charges that r²SCAN makes stable, or nearly so, in or near its gap, at the core or in the crystal. The core's are given only within the window in which the clean core stays neutral, as judged by the clean array's bands and by opening a bond to trap two carriers.", "r²SCAN": {"crystal's_gap": 0.77, "in_the_perfect_crystal": {"+1/0": 0.43, "0/−1": 0.7}, "window": [0.16, 0.42], "at_the_core": "none found", "binding_eV_with_the_Fermi_level_at_the_window's_ends": [3.73, 3.75]}, "HSE06": {"crystal's_gap": 1.15, "in_the_perfect_crystal": {"+3/+1": 0.13, "+1/0": 0.67, "0/−1": 1.0}, "window": [0.19, 0.8], "at_the_core": {"+1/0": 0.73}, "binding_eV_with_the_Fermi_level_at_the_window's_ends": [3.64, 3.59]}}, "by_place": {"about": "r²SCAN's binding at each unlike place that it relaxed, with the charge +1 there and in the perfect crystal.", "columns": ["x from the core's middle (Å)", "y", "the clean site's volume (% over the crystal's)", "nearest atoms", "binding (eV)"], "rows": [[-2.6, -0.4, 4.2, "10 Si at 2.81–3.43 Å", 3.73], [-2.5, -0.4, 4.2, "12 Si at 3.01–3.65 Å", 3.25], [0.2, -1.6, 0.0, "14 Si at 3.01–3.52 Å", 3.04], [-1.8, 1.3, 5.1, "10 Si at 2.76–3.30 Å", 2.91], [-0.1, 0.6, -1.6, "13 Si at 2.90–3.52 Å", 2.78], [0.1, -2.5, 2.0, "10 Si at 2.67–3.15 Å", 2.61]]}, "structures_in_r²SCAN": {"about": "Of the main states. Atoms are given in Å from the guest, with z along the line, and at the core y normal to {111}. The crystal's nearest neighbours are 2.36 Å apart. An interstitial's clean site is the six nearest atoms of the clean cell. A Löwdin charge depends on its basis, and suits only a comparison of the two places.", "clean_core": {"period_ang": 3.85, "in_7.70_ang_of_line": {"rings_of_3_4_5_or_7_atoms": {"5": 4, "7": 6}, "atoms_without_their_four_usual_neighbours": {}}, "shortest_and_longest_bonds_ang": {"Si–Si": [2.26, 2.54]}, "least_and_greatest_bond_angle_deg": [86, 133]}, "at_the_core": {"ang_from_the_core's_middle": 2.6, "side": "away from the extra half-plane (stretched)", "clean_site's_Voronoi_volume_percent_over_the_crystal's": 4.2, "electron's_potential_energy_at_the_clean_site_over_the_far_atoms'_eV": -0.26, "nearest_atoms": "10 Si at 2.81–3.43 Å", "host_atoms_that_moved_over_0.3_bonds": 3, "Lowdin_charge_e": 0.43, "moment_added_to_the_cell_muB": 0.0, "charge_correction_eV": 0.07, "atoms": ["La 0.00 0.00 0.00", "Si 0.79 -1.40 -2.30", "Si 0.99 -1.58 2.20", "Si -0.62 0.47 -2.82", "Si -0.37 0.27 2.94", "Si -2.67 -0.51 -1.79", "Si 3.09 1.16 0.00", "Si 2.73 -0.13 -1.98", "Si 0.83 -3.28 0.33", "Si -0.28 2.85 -1.87", "Si 2.81 -0.13 1.98", "Si -2.60 -0.53 2.33", "Si -0.24 2.77 2.25", "Si -3.66 0.30 0.28", "Si -1.40 3.47 0.21", "Si -1.49 -3.85 0.29"]}, "in_the_perfect_crystal": {"nearest_atoms": "10 Si at 2.91–3.52 Å", "host_atoms_that_moved_over_0.3_bonds": 2, "Lowdin_charge_e": 0.6, "moment_added_to_the_cell_muB": 0.0, "charge_correction_eV": 0.08, "atoms": ["La 0.00 0.00 0.00", "Si 0.46 2.87 0.22", "Si 0.45 -2.87 0.24", "Si -1.90 -2.24 0.24", "Si -0.71 2.22 -1.82", "Si -0.67 2.10 2.23", "Si 1.61 -2.08 -1.74", "Si 1.58 -2.00 2.19", "Si 2.71 2.00 0.23", "Si -2.86 1.20 -1.67", "Si -2.85 -1.20 -1.69", "Si -2.85 1.18 2.14", "Si -2.85 -1.20 2.16", "Si 0.45 -1.18 -3.59", "Si 0.47 1.20 -3.60"]}}, "run_times": ["r²SCAN relaxation of the host alone in the dipole's cell, with a search for lower electronic states, in our DFT code (624 atoms): 403 s on 32 vCPUs (AMD EPYC).", "a search of a defect's sites and shapes, with the learned potential PET-MAD, 2 runs (576 to 624 atoms): 256 to 336 s each on 16 vCPUs (Intel Xeon).", "r²SCAN relaxation of the defect in the dipole's cell, with a search for lower electronic states, in our DFT code, 10 runs (625 atoms): 535 to 1,961 s each on 32 vCPUs (AMD EPYC, Intel Xeon).", "relaxations with a learned potential, and not DFT, 19 runs (577 to 625 atoms): 7 to 34 s each on one shared H100.", "r²SCAN relaxation of the defect in the dipole's cell, with a search for lower electronic states, in our DFT code, 3 runs (625 atoms): 32 to 69 s each on one H100.", "r²SCAN relaxation of the host after the guest has left, in the dipole's cell, with a search for lower electronic states, in our DFT code, 6 runs (624 atoms): 31 to 43 s each on one H100.", "HSE06 single point of the defect in the dipole's cell, with a search for lower electronic states, in our DFT code, 3 runs (625 atoms): 53 to 67 s each on one H100.", "HSE06 single point of the host alone in the dipole's cell, with a search for lower electronic states, in our DFT code (624 atoms): 51 s on one H200.", "r²SCAN relaxation of carriers that the clean core traps, in the dipole's cell, with a search for lower electronic states, in our DFT code, 2 runs (624 atoms): 420 to 443 s each on 32 vCPUs (AMD EPYC).", "dielectric-dependent r²SCAN hybrid single point of the defect in the dipole's cell, with a search for lower electronic states, in our DFT code (625 atoms): 70 s on one H100.", "dielectric-dependent r²SCAN hybrid single point of the host alone in the dipole's cell, with a search for lower electronic states, in our DFT code (624 atoms): 70 s on one H100.", "r²SCAN relaxation of the host alone in the perfect supercell, with a search for lower electronic states, in our DFT code (576 atoms): 321 s on 32 vCPUs (AMD EPYC).", "r²SCAN relaxation of the defect in the perfect supercell, with a search for lower electronic states, in our DFT code, 14 runs (577 atoms): 369 to 3,440 s each on 32 vCPUs (AMD EPYC, Intel Xeon).", "r²SCAN relaxation of the defect in the perfect supercell, with a search for lower electronic states, in our DFT code, 2 runs (577 atoms): 44 to 47 s each on one H100.", "HSE06 single point of the defect in the perfect supercell, with a search for lower electronic states, in our DFT code, 5 runs (577 atoms): 48 to 55 s each on one H100.", "HSE06 single point of the host alone in the perfect supercell, with a search for lower electronic states, in our DFT code (576 atoms): 47 s on one H100.", "dielectric-dependent r²SCAN hybrid single point of the defect in the perfect supercell, with a search for lower electronic states, in our DFT code (577 atoms): 61 s on one H100.", "dielectric-dependent r²SCAN hybrid single point of the host alone in the perfect supercell, with a search for lower electronic states, in our DFT code (576 atoms): 56 s on one H200."]}